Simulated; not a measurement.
{"film": "NiSi", "face": "NiSi(111)", "precursor": "Ni(EtCp)2", "co_reactants": ["SiH4", "H2"], "abbreviations": {"EtCpH": "1-ethylcyclopentadiene, C7H10", "EtCp": "ethylcyclopentadienyl, C7H9"}, "about": "A calculated cycle of thermal atomic layer deposition (ALD), in growth on one face of the film itself, so it says nothing of nucleation on another material. Its values are calculated, and use a measurement only where they say so. The precursor and the process may never have been tried, and volatility wasn't calculated. * marks an adsorbed species, (g) a gas and (s) a solid. Formulas show which atoms are joined, and no multiple bonds.", "caveat": "In rev-vdW-DF2's tests of this slab with Cl, CO and an adatom, a finer k-mesh than the energies' moved an energy of adsorption by up to 0.01 eV (0.8%), a wider cell (where the site was the same) by 0.009 eV (0.7%), and more held layers by 0.03 eV (2.3%), where the percentages are of those energies' mean size.", "series": ["Thermal ALD on NiSi(111) with SiH4 and then H2, in which the metal's precursor changes", "Thermal ALD on NiSi(111) from Ni(EtCp)2, in which the co-reactant changes", "Thermal ALD from Ni(EtCp)2 and SiH4 and then H2, in which the film or its face changes"], "conditions": "Ni(EtCp)2 at 10 Pa for 2 s, then SiH4 at 100 Pa for 10 s, then H2 at 100 Pa for 10 s, each followed by 5 s in vacuum.", "method": {"slab": "The slab was cut from the crystal at rev-vdW-DF2's lattice (a = 5.156, b = 3.364, c = 5.600 Å), and is 8.2 Å thick, with its lowest 57% of atoms held and Ni and Si outermost. In rev-vdW-DF2 it had the lowest surface energy, by only 1 to 3%, of 39 endings of 9 low-index faces that aren't polar, each in its smallest cell, at chemical potentials midway between those of the film's equilibria with its two neighbouring solids.", "dft": "Plane-wave PAW DFT in our DFT code. Each adsorbed fragment and each step was calculated alone on a slab about 11 to 14 Å wide. Learned potentials proposed poses and paths, and rev-vdW-DF2 gave the structures and the adsorbates' harmonic vibrations. r²SCAN+rVV10, optB88-vdW and RPBE are single points on those. optB88-vdW is close kin to rev-vdW-DF2, so their agreement shows little. RPBE has no dispersion, and can leave a molecule unbound on those structures, which acts as a false barrier to its landing, so its kinetics means little for bulky precursors.", "network": "The steps were listed by rule: the loss of each ligand, the scissions of small fragments, chosen transfers of H and of ligands, and the ways to volatile products. A step outside that list may be faster. A metal complex or silane that any of our cycles doses is taken only in the pose in which it lands, even where a step makes it on the face. Some have a form that is lower by 0.2 to about 2 eV, so such a step can be far too slow. A larger ligand breaks down only by the one or two routes that a rough search with the learned potential PET-MAD found easiest, and takes H in one order. That choice matters: for one Ru precursor, adding other cycles' carbon fragments cut the growth 7 to 600 times, and the precursor's own deposition thousands of times.", "rates": "Harmonic transition-state theory, on the adsorbates' own modes less a saddle's lowest, with those under 50 cm⁻¹ raised to that, and ideal gases with their full entropy. There's no tunnelling, and equivalent paths count once. Diffusion and a molecule's landing in its adsorbed state are assumed to have no barrier. An atom joins or leaves a solid, with no barrier, as a bare adatom. On a flat face a lone one usually lies well above the solid, so the last ligand may leave more easily at a real step or island. A metal atom can also do so with one of the face's O, as at a kink, and in a further run with one halogen. Either can give etching, which may or may not be real. Where DFT's layers of a compound film's own elements, or of Al or Zn, gather into islands, atoms also pass straight between those and the solids, which can speed etching as well as growth, though a step's values are a lone adatom's. Other atoms first have to leave theirs.", "simulation": "Our own mean-field rate equations, with 15 sites a nm² and nothing fitted to measurements, ran from the clean face for up to 100 cycles. Residues can go on building up for thousands, so even a growth that isn't marked as still changing may later fall, or stop. By-products never return, one with a metal, Si or B but no C or H leaves no faster than its vapour pressure in that functional allows (where it isn't also a reactant, and the calculated solids and 100 Pa of O2 can make it up; RPBE's is often many powers of ten above the others', and can give false etching), and the face keeps its structure. In a cycle, residues stay on top and block the face, and a solid that their chemical potentials favour is only noted. The precursor was also run by itself, on the steps that all its cycles on this face share, and once more with its metal's carbides, nitrides, oxides and phosphides free to grow and one atomic layer of the film within reach. Any carbon of its own can also become graphite, with no barrier, in a third such run, and in no other. In those three its own O, and its N except on a nitride, are crowded as its other fragments are. No other solid has a surface of its own, so the model can miss the growth of an oxide that ends a real window. The cycles ended sooner only where they repeated exactly, or were very slow to integrate. Any others are marked as still changing if their deposit varied by over 5% plus 0.005 atoms a nm² in the last 30, unless they swing. A swing's mean can depend on the time steps. The metal and each calculated compound of the film's two elements can grow, with no barrier to nucleation or to mixing, though a bare metal atom reaches a compound only through its pure solid, and one atomic layer of the earlier film can react in each cycle, or in the whole of a reactant's run by itself. Many windows rest on that depth. Si or B that nothing takes up stays adsorbed, so its dose limits itself by assumption. Bare foreign adatoms that are under 1e-20 a site name no solid, unless the face also holds islands of them, or bare carbon chains.", "crowding": "A fragment's binding weakens as in DFT's layers of it, or of one with the same two or more atoms other than H, and steeply beyond the densest, which a small cell can make too sharp for a large ligand. Any other, and NH3, is raised by the layer's spreading pressure times its van der Waals footprint, and if it's volatile by at most its binding. Any attraction in DFT's layers is left out, unless single atoms gather into islands. A gas with a calculated vapour pressure counts as volatile above 1e-4 Pa, a sharp switch that can itself start or stop the growth. Only this cycle's own layers lend their curves, so another cycle on this face may crowd the same fragment differently. A molecule that may lie on top of the layer takes almost no room, so one that evaporates slowly can pile up past a layer. A metal complex's saddle is raised as its reactants are, and any other by the mean of its two sides. There are no hydrogen bonds between unlike species, so NH3 and H2O are hindered too much. In 5678 of our rev-vdW-DF2 calculations of a fragment or a saddle in a layer of another, made after this rule was chosen, the mean rise was 0.52 eV, and 0.80 eV by this rule, whose mean error was 0.50 eV (77% of the rises' mean size). 40% of those layers were of O, CO, Cl or F, and 75% on pure metals. A full layer can jam, since a step's products need their whole size in it, which can give a false lack of growth. Growth can be very sensitive to those sizes: making one residue 7% smaller cut one cycle's a hundredfold, and giving fragments that differ only in H their own sizes, in place of one, moved some onsets by over 200 K, in several functionals alike. The model also assumes that H crowds only H, that bare metal atoms crowd only each other, that a co-reactant's own O, N, halogen, Si, B, Al or Zn species crowd only each other (but for O beside a halide or oxide precursor), and that all the rest crowd each other. In DFT's layers those groups do crowd each other. The assumption stands in for a real layer's defects and for reactions on top of it, so the groups' amounts can add up to more than a real face holds. One further run has a single group. Where a layer was calculated in two cells, and its lone fragment binds more strongly in the wider one than in the narrower, that gain is left out, as is any smaller repulsion."}, "checks_against_measurements": ["This model missed our pass mark against published processes (70% of each outcome right, and temperatures within 50 K, better than guessing their median and 75% in order). So did an earlier version, whose cases guided its changes. It ran at its own doses, on flat faces, and is fitted to no case, but wasn't built blind to any. Growth counted, self-limited or not, at any temperature that the paper tried, unless one foreign solid stayed favoured. The figures are rev-vdW-DF2's. Its new cases are too few for a pass. Of 6 processes that grew the metal, it grew it in 3, but all of those are just old cases with one more dose. In 6 that grew an oxide or a nitride, it grew no metal, but nothing else either. For 7 precursors, its temperatures of decomposition were a mean 219 K from the published ones (42% of the absolute temperature; +162 K with its sign), or 120 K (23%; +40 K) if their carbon can become graphite, against 85 K for guessing their median. Many of the published ones are only upper bounds, and one is disputed. On the old cases, which are no test of the changes, it grew the metal in 19 of the 24 that did (RPBE in 4, and rev-vdW-DF2 in 2 if every adsorbate crowds every other), and wrongly in 3 of the 11 that didn't. It was off by 78 K (16%; +58 K) in 18 lowest reported temperatures of growth, against 47 K for guessing, and by 267 K (50%; +255 K) in 8 of decomposition, or 126 K (24%; +37 K) with graphite, against 86 K. Temperatures outside 50 to 650 °C count as those ends, and without graphite 9 of the 15 precursors didn't decompose below 650 °C. Most of the processes that grew the metal burn the ligands of Ru, Rh or Ir, and none confirms the model's growth from a chloride, or of a silicide or an aluminide.", "Against the tabulated enthalpies of 26 whole reactions of 12 precursors (halides, carbonyls and RuO₄), for each molecule of precursor, the mean absolute error was 1.57 eV (47% of the mean size) in rev-vdW-DF2, 1.59 (47%) in r²SCAN+rVV10, 1.94 (57%) in optB88-vdW and 1.76 (52%) in RPBE. Every one was too far uphill in every method, so the methods' spread doesn't show this error. VASP repeated three of them in all but RPBE, and was a further 0.05 to 0.36 eV uphill (2% to 13% of the error). In rev-vdW-DF2, 93 differences between them of over 0.3 eV (5.1 on average) were 15% off, and 95% had the right sign. So rev-vdW-DF2 missed our pass mark (0.5 eV and 15%). For 3 that burn two precursors' ligands, the mean absolute error was 5.53 eV (8.9% of the mean size) in rev-vdW-DF2, 4.46 (7.1%) in r²SCAN+rVV10, 5.67 (9.1%) in optB88-vdW and 4.88 (7.8%) in RPBE. So rev-vdW-DF2 missed our pass mark (the same).", "Against 15 barriers of small molecules on Ru, Rh, Ir and NiAl, derived from measurements (three are those of functionals that match molecular beams, one of them RPBE), the mean absolute error was 0.41 eV (46% of the mean size) in rev-vdW-DF2, 0.50 (55%) in r²SCAN+rVV10, 0.35 (39%) in optB88-vdW and 0.16 (18%) in RPBE. On average rev-vdW-DF2 put the 7 from the gas 0.56 eV (77%) too low, the 5 splittings on the surface 0.29 eV (31%) too low and the 3 recombinations 0.28 eV (22%) too high. In rev-vdW-DF2, 29 differences between them of over 0.2 eV (0.87 on average) were 58% off, and 86% had the right sign. So rev-vdW-DF2 missed our pass mark (0.2 eV and 25%, with differences under 50% off and 85% right in sign). RPBE met it. Trends between faces are barely tested. No measured case had a halogen, a precursor or a large ligand, or was on Mo or a silicide.", "Against 9 binding energies of H, O and small molecules on Ru, Rh and Ir, derived from measurements, the mean absolute error was 0.33 eV (29% of the mean size) in rev-vdW-DF2, 0.49 (43%) in r²SCAN+rVV10, 0.33 (29%) in optB88-vdW and 0.29 (25%) in RPBE. In rev-vdW-DF2, all of them were too strong. RPBE's error is mostly that of NH₃ and two alkanes, which it binds too weakly or not at all. In rev-vdW-DF2, 7 differences between them of over 0.2 eV (0.61 on average) were 25% off, and 100% had the right sign. So rev-vdW-DF2 missed our pass mark (0.2 eV and 25%, with differences under 50% off and 85% right in sign). Trends between faces are barely tested. No measured case had a halogen, a precursor or a large ligand, or was on Mo or a compound."], "this_network": {"fragments": 67, "steps": {"with a saddle": 82, "with no saddle on their lowest proposed path": 2, "with an estimated top": 3}, "layers": 11}, "how_steps_are_given": "Each functional's list is the reaction energy and the barrier (electronic, in eV), and log10 of the rate constant per second at 200, 300 and 400 °C. All are for the bare face, and count from reactants that lie apart, so crowding changes them. A rate is the constant times each reactant's coverage, and a landing's is for one site at its dose's pressure. The bonds and the prefactor are rev-vdW-DF2's, and the prefactor goes with the electronic barrier at 300 °C. The lists of fastest steps rank only scissions, chosen transfers and desorption, and not additions or most other reverse steps, which may be faster.", "cycle": {"simulation": "rev-vdW-DF2's at 100 °C", "outcome": "self-limited growth", "its last cycle's balance for each Ni atom, to two figures, without traces but with side reactions, which an endless supply of gas can make huge": "Ni(EtCp)2(g) + 1.1 SiH4(g) → 0.05 NiSi2(s) + 0.95 NiSi(s) + 1.2 EtCpH(g) + 0.77 cyclo[C(CHCH3)CHCHCHCH](g) + 1.9 H2(g)", "route": "One closed route along that cycle's net flows, for one unit of NiSi. Others run beside it, so its net reaction needn't be the balance. On balance this route takes up no H2.", "net": {"reaction": "Ni(EtCp)2(g) + SiH4(g) → NiSi(s) + EtCpH(g) + cyclo[C(CHCH3)CHCHCHCH](g) + 2 H2(g)", "electronic energy, and free energy at 200, 300 and 400 °C with each gas at 1 bar, in eV": {"rev-vdW-DF2": [-0.95, -2.3, -2.55, -2.81], "r²SCAN+rVV10": [-0.4, -1.76, -2.01, -2.27], "optB88-vdW": [-0.79, -2.15, -2.4, -2.65], "RPBE": [-0.96, -2.32, -2.57, -2.83]}, "agreement": "The functionals agree on the sign at 300 °C, where they differ by up to 0.56 eV, or 24% of its mean size.", "by_other_methods": {"about": "Enthalpy at 298 K, partly from measurement. The gases and the solid's free atoms are in each method, in Gaussians, with rev-vdW-DF2's vibrations. The atoms condense by their elements' measured enthalpies of sublimation (CRC Handbook, 2000), and a compound forms from its elements in rev-vdW-DF2. It has no spin–orbit coupling, whose lowering of a heavy atom would put deposition further downhill. No rate or simulation uses it. Against the tabulated enthalpies of 12 reductions of gaseous halides and oxides by H₂, the mean absolute error was 0.46 eV (20% of the mean size) in ωB97M-V, 0.55 (23%) in ωB97M(2) and 0.35 (15%) in CCSD(T). So ωB97M-V missed our pass mark (0.5 eV and 15%). On the 26 reactions by which the slabs' methods were checked, the mean absolute error was 0.72 eV (21% of the mean size) in ωB97M-V, 0.85 (25%) in ωB97M(2) and 0.32 (9.4%) in CCSD(T). On the 3 that burn ligands, the mean absolute error was 1.68 eV (2.7% of the mean size) in ωB97M-V, 1.68 (2.7%) in ωB97M(2) and 0.32 (2.1%) in CCSD(T) (on the 1 that gave a value). No scored case had Rh or Ir. The double hybrid ωB97M(2) can break down on Ni and Co complexes: it gives 4.0 eV for Ni(CO)4 → Ni + 4 CO, over twice CCSD(T)'s 1.9. No scored case had Co.", "enthalpy_at_25_°C_eV": {"ωB97M-V": -0.78, "ωB97M(2)": 0.14}}}, "doses": [{"dose": "Ni(EtCp)2", "sum": "Ni(EtCp)2(g) + Si* → NiSi(s) + EtCpH(g) + cyclo[C(CHCH3)CHCHCHCH](g)", "steps": [{"step": "Ni(EtCp)2(g) → Ni(EtCp)2*", "rev-vdW-DF2": [-2.15, 0.0, 3.7, 3.7, 3.6], "r²SCAN+rVV10": [-2.03, 0.0, 3.7, 3.7, 3.6], "optB88-vdW": [-2.21, 0.0, 3.7, 3.7, 3.6], "RPBE": [-0.59, 0.0, 1.8, 0.9, 0.3]}, {"step": "Ni(EtCp)2* → Ni(EtCp)* + (EtCp)*", "note": "Its top isn't a converged saddle, but is held where a learned potential's was.", "rev-vdW-DF2": [-2.84, 4.9, 6.2, 7.1], "r²SCAN+rVV10": [-3.13, 0.49, 7.8, 8.5, 9.1], "optB88-vdW": [-2.74, 0.78, 4.8, 6.1, 7.0], "RPBE": [-2.06, 1.32, -1.0, 1.3, 2.9], "log10_prefactor": 12.9}, {"step": "Ni(EtCp)* → Ni(cyclo[C(CHCH3)CHCHCHCH])* + H*", "rev-vdW-DF2": [-0.65, 0.71, 6.5, 7.6, 8.4], "r²SCAN+rVV10": [-0.82, 0.72, 6.5, 7.6, 8.4], "optB88-vdW": [-0.63, 0.7, 6.6, 7.7, 8.5], "RPBE": [-0.5, 0.73, 6.4, 7.5, 8.3], "bonds_at_the_saddle": "C–H 1.80 Å", "log10_prefactor": 13.9}, {"step": "Ni(cyclo[C(CHCH3)CHCHCHCH])* → Ni* + cyclo[C(CHCH3)CHCHCHCH]*", "rev-vdW-DF2": [0.47, 1.0, 1.8, 3.7, 5.0], "r²SCAN+rVV10": [0.54, 1.02, 1.7, 3.5, 4.9], "optB88-vdW": [0.46, 0.99, 2.0, 3.8, 5.1], "RPBE": [0.53, 1.18, 0.0, 2.1, 3.7], "bonds_at_the_saddle": "Ni–C 2.14 Å", "log10_prefactor": 12.5}, {"step": "(EtCp)* + H* → EtCpH*", "rev-vdW-DF2": [0.48, 1.15, 1.4, 3.4, 4.8], "r²SCAN+rVV10": [0.61, 1.29, -0.2, 2.1, 3.7], "optB88-vdW": [1.2, 0.8, 2.9, 4.5], "RPBE": [0.47, 1.1, 1.9, 3.8, 5.2], "bonds_at_the_saddle": "C–H 1.52 Å", "log10_prefactor": 13.5}, {"step": "EtCpH* → EtCpH(g)", "rev-vdW-DF2": [2.06, 2.06, -1.8, 1.9, 4.4], "r²SCAN+rVV10": [2.35, 2.35, -4.9, -0.7, 2.3], "optB88-vdW": [2.02, 2.02, -1.4, 2.2, 4.8], "RPBE": [0.58, 0.58, 13.0, 13.1, 13.1], "log10_prefactor": 20.0}, {"step": "cyclo[C(CHCH3)CHCHCHCH]* → cyclo[C(CHCH3)CHCHCHCH](g)", "rev-vdW-DF2": [2.38, 2.38, -5.8, -1.5, 1.5], "r²SCAN+rVV10": [2.71, 2.71, -9.3, -4.4, -1.0], "optB88-vdW": [2.36, 2.36, -5.5, -1.3, 1.7], "RPBE": [0.95, 0.95, 9.5, 11.1, 12.2], "log10_prefactor": 19.5}, {"step": "Ni* → Ni(s)", "reaction_energy_eV": {"optB88-vdW": 0.49, "RPBE": 0.59}}, {"step": "1/2 Ni(s) + Si* → 1/2 NiSi2(s)", "times": "2", "reaction_energy_eV": {"rev-vdW-DF2": -0.02, "r²SCAN+rVV10": 0.07, "optB88-vdW": -0.04, "RPBE": 0.0}}, {"step": "NiSi2(s) → NiSi(s) + Si*", "reaction_energy_eV": {"rev-vdW-DF2": -0.47, "r²SCAN+rVV10": -0.5, "optB88-vdW": -0.44, "RPBE": -0.46}}]}, {"dose": "SiH4", "sum": "SiH4(g) → 2 H2(g) + Si*", "steps": [{"step": "SiH4(g) → SiH4*", "rev-vdW-DF2": [-0.27, 0.0, 5.2, 5.1, 5.1], "r²SCAN+rVV10": [-0.28, 0.0, 5.2, 5.1, 5.1], "optB88-vdW": [-0.31, 0.0, 5.2, 5.1, 5.1], "RPBE": [0.13, 0.13, 2.6, 3.0, 3.4]}, {"step": "SiH4* → SiH3* + H*", "rev-vdW-DF2": [-1.21, 0.2, 9.3, 9.7, 9.9], "r²SCAN+rVV10": [-1.43, 0.15, 9.8, 10.1, 10.3], "optB88-vdW": [-1.19, 0.25, 8.8, 9.2, 9.5], "RPBE": [-1.19, 0.25, 8.8, 9.2, 9.5], "bonds_at_the_saddle": "Si–H 1.55 Å", "log10_prefactor": 11.4}, {"step": "SiH3* → SiH2* + H*", "rev-vdW-DF2": [-0.44, 0.41, 8.4, 9.1, 9.5], "r²SCAN+rVV10": [-0.56, 0.31, 9.4, 9.9, 10.3], "optB88-vdW": [-0.39, 0.54, 7.0, 7.9, 8.6], "RPBE": [-0.4, 0.5, 7.4, 8.2, 8.8], "bonds_at_the_saddle": "Si–H 2.18 Å", "log10_prefactor": 12.6}, {"step": "SiH2* → SiH* + H*", "rev-vdW-DF2": [-0.92, 0.3, 9.6, 10.0, 10.4], "r²SCAN+rVV10": [-1.16, 0.25, 10.1, 10.5, 10.8], "optB88-vdW": [-0.81, 0.41, 8.3, 9.0, 9.5], "RPBE": [-0.87, 0.34, 9.1, 9.6, 10.0], "bonds_at_the_saddle": "Si–H 1.81 Å", "log10_prefactor": 12.7}, {"step": "SiH* → Si* + H*", "rev-vdW-DF2": [-0.28, 0.56, 7.5, 8.5, 9.2], "r²SCAN+rVV10": [-0.32, 0.56, 7.5, 8.5, 9.2], "optB88-vdW": [-0.27, 0.62, 6.9, 8.0, 8.8], "RPBE": [-0.26, 0.6, 7.1, 8.2, 8.9], "bonds_at_the_saddle": "Si–H 2.02 Å", "log10_prefactor": 13.5}, {"step": "2 H* → H2*", "times": "2", "rev-vdW-DF2": [1.15, 1.33, -0.4, 2.0, 3.7], "r²SCAN+rVV10": [1.43, 1.52, -2.3, 0.4, 2.3], "optB88-vdW": [1.15, 1.39, -1.0, 1.5, 3.2], "RPBE": [1.08, 1.35, -0.6, 1.8, 3.5], "bonds_at_the_saddle": "H–H 0.88 Å", "log10_prefactor": 13.7}, {"step": "H2* → H2(g)", "times": "2", "rev-vdW-DF2": [0.07, 0.07, 10.9, 10.9, 10.8], "r²SCAN+rVV10": [0.06, 0.06, 11.0, 11.0, 10.9], "optB88-vdW": [0.08, 0.08, 10.7, 10.7, 10.7], "RPBE": [-0.02, 0.0, 11.8, 11.6, 11.4], "log10_prefactor": 11.5}]}]}, "competing_reactions": {"fastest_steps_of_each_reactant_and_ligand": {"Ni(EtCp)2*": [{"step": "Ni(EtCp)2* → Ni(cyclo[C(CHCH3)CHCHCHCH])(EtCp)* + H*", "rev-vdW-DF2": [-1.63, 0.95, 4.9, 6.5, 7.6], "r²SCAN+rVV10": [-1.93, 1.0, 4.3, 6.0, 7.2], "optB88-vdW": [-1.55, 0.94, 4.9, 6.5, 7.6], "RPBE": [-0.31, 0.81, 6.3, 7.6, 8.5], "bonds_at_the_saddle": "C–H 1.68 Å", "log10_prefactor": 14.8}, {"step": "Ni(EtCp)2* → Ni(EtCp)* + (EtCp)*", "values": "as above"}, {"step": "Ni(EtCp)2* → Ni(EtCp)2(g)", "rev-vdW-DF2": [2.15, 2.15, -1.7, 2.1, 4.8], "r²SCAN+rVV10": [2.03, 2.03, -0.4, 3.2, 5.7], "optB88-vdW": [2.21, 2.21, -2.4, 1.6, 4.3], "RPBE": [0.59, 0.59, 13.0, 13.1, 13.1], "log10_prefactor": 21.0}], "SiH4*": [{"step": "SiH4* → SiH4(g)", "rev-vdW-DF2": [0.27, 0.27, 11.3, 11.6, 11.8], "r²SCAN+rVV10": [0.28, 0.28, 11.2, 11.5, 11.7], "optB88-vdW": [0.31, 0.31, 10.9, 11.3, 11.5], "RPBE": [-0.13, 0.0, 13.0, 13.1, 13.1], "log10_prefactor": 14.0}, {"step": "SiH4* → SiH3* + H*", "values": "as above"}], "H2*": [{"step": "H2* → H2(g)", "values": "as above"}, {"step": "H2* → 2 H*", "rev-vdW-DF2": [-1.15, 0.18, 7.8, 8.0, 8.2], "r²SCAN+rVV10": [-1.43, 0.09, 8.8, 8.9, 8.9], "optB88-vdW": [-1.15, 0.25, 7.1, 7.5, 7.7], "RPBE": [-1.08, 0.28, 6.8, 7.2, 7.5], "bonds_at_the_saddle": "H–H 0.88 Å", "log10_prefactor": 9.6}], "(EtCp)*": [{"step": "(EtCp)* → cyclo[C(CHCH3)CHCHCHCH]* + H*", "rev-vdW-DF2": [0.12, 1.3, 1.0, 3.1, 4.7], "r²SCAN+rVV10": [0.09, 1.44, -0.4, 1.9, 3.6], "optB88-vdW": [0.08, 1.36, 0.4, 2.7, 4.2], "RPBE": [0.12, 1.44, -0.4, 2.0, 3.7], "bonds_at_the_saddle": "C–H 2.04 Å", "log10_prefactor": 14.6}]}, "the_precursor_alone": {"about": "One dose and purge of the precursor on the clean face at 400 °C, in rev-vdW-DF2's simulation.", "gases_given_off_less_taken_up_per_nm2": {"cyclo[C(CHCH3)CHCHCHCH](g)": 47, "H2(g)": 24, "Ni(EtCp)2(g)": -24, "EtCpH(g)": 0.0059}, "left_on_each_nm2": {"Ni*": 7.6, "Ni(cyclo[C(CHCH3)CHCHCHCH])*": 2.3}, "one_of_its_routes": "Ni(EtCp)2(g) → Ni* + 2 cyclo[C(CHCH3)CHCHCHCH](g) + H2(g)", "steps": [{"step": "Ni(EtCp)2(g) → Ni(EtCp)2*", "values": "as above"}, {"step": "Ni(EtCp)2* → Ni(cyclo[C(CHCH3)CHCHCHCH])(EtCp)* + H*", "values": "as above"}, {"step": "Ni(cyclo[C(CHCH3)CHCHCHCH])(EtCp)* → Ni(EtCp)* + cyclo[C(CHCH3)CHCHCHCH]*", "rev-vdW-DF2": [-1.09, 8.9, 9.8, 10.5], "r²SCAN+rVV10": [-1.11, 0.67, 7.1, 8.4, 9.3], "optB88-vdW": [-1.11, 0.32, 10.8, 11.5, 11.9], "RPBE": [-1.63, 0.0, 13.0, 13.1, 13.1], "bonds_at_the_saddle": "Ni–C 2.87 Å", "log10_prefactor": 14.3}, {"step": "Ni(EtCp)* → Ni(cyclo[C(CHCH3)CHCHCHCH])* + H*", "values": "as above"}, {"step": "Ni(cyclo[C(CHCH3)CHCHCHCH])* → Ni* + cyclo[C(CHCH3)CHCHCHCH]*", "values": "as above"}, {"step": "cyclo[C(CHCH3)CHCHCHCH]* → cyclo[C(CHCH3)CHCHCHCH](g)", "times": "2", "values": "as above"}, {"step": "2 H* → H2*", "values": "as above"}, {"step": "H2* → H2(g)", "values": "as above"}]}, "by_thermodynamics": {"about": "Each reactant's most favourable overall reaction by itself or with the film, whatever its rate, among the calculated solids and this network's gases, by rev-vdW-DF2's free energy at 300 °C.", "Ni(EtCp)2": {"reaction": "29 NiSi(s) + Ni(EtCp)2(g) → 15 Ni2Si(s) + 14 SiC(s) + 9 H2(g)", "electronic energy, and free energy at 200, 300 and 400 °C with each gas at 1 bar, in eV": {"rev-vdW-DF2": [-4.05, -9.72, -10.52, -11.3], "r²SCAN+rVV10": [-5.34, -11.01, -11.81, -12.59], "optB88-vdW": [-5.09, -10.76, -11.56, -12.34], "RPBE": [-0.19, -5.87, -6.67, -7.44]}, "agreement": "The functionals agree on the sign at 300 °C, where they differ by up to 5.14 eV, or 51% of its mean size."}, "SiH4": {"reaction": "NiSi(s) + SiH4(g) → NiSi2(s) + 2 H2(g)", "electronic energy, and free energy at 200, 300 and 400 °C with each gas at 1 bar, in eV": {"rev-vdW-DF2": [-0.23, -0.75, -0.85, -0.95], "r²SCAN+rVV10": [-0.29, -0.81, -0.91, -1.01], "optB88-vdW": [-0.08, -0.61, -0.7, -0.8], "RPBE": [-0.02, -0.54, -0.64, -0.74]}, "agreement": "The functionals agree on the sign at 300 °C, where they differ by up to 0.27 eV, or 35% of its mean size."}, "H2": "none"}, "decomposition_in_the_gas": {"method": "Single points in Gaussian bases in our DFT code, on PBE0-D3(BJ) structures, for the single steps that a search with the learned potential OrbMol-v2 found likeliest. Saddles have transition-state theory's rates, and bonds that break without one a ceiling, from rejoining at every collision. The rates are for 10 Pa of the vapour in 100 Pa of N2, and are forward ones alone, so less is lost where the products rejoin. Surfaces, chains and routes of several steps aren't counted, and can be far faster. Against 5 measured rates of silanes' and aluminium alkyls' eliminations at high pressure, the rates were off by a mean factor of 18.1 in ωB97M-V, 19.8 in PBE0-D3(BJ) and 86.0 in r²SCAN-D4. As free-energy barriers, in ωB97M-V, 8 differences between them of over 0.2 eV (0.68 on average) were 29% off, and 100% had the right sign. So ωB97M-V missed our pass mark (tenfold, with differences under 50% off and 85% right in sign). No transition metal's rate was checked, nor the slowing at low pressure. These rates aren't in the simulation.", "Ni(EtCp)2": {"fastest_at_400_°C": "Ni(EtCp)2 → NiH(EtCp) + cyclo[C(CHCH3)CHCHCHCH]", "log10 of a ceiling on the calculated channels' forward rate per second at 200, 300 and 400 °C": {"ωB97M-V": [-12.8, -8.1, -4.6], "PBE0-D3(BJ)": [-11.4, -7.0, -3.7], "r²SCAN-D4": [-8.5, -4.0, -0.8], "ωB97M(2)": [-11.2, -6.0, -2.4]}}, "SiH4": {"fastest_at_400_°C": "SiH4 → SiH2 + H2", "doubts": ["This molecule is one of the check's. At 837 °C and high pressure, ωB97M-V's rate for single molecules is 7.4 times too slow."], "log10 of the calculated channels' forward rate per second at 200, 300 and 400 °C": {"ωB97M-V": [-13.9, -9.4, -6.3], "PBE0-D3(BJ)": [-14.8, -10.2, -6.9], "r²SCAN-D4": [-15.2, -10.5, -7.2], "ωB97M(2)": [-14.9, -10.2, -7.0], "CCSD(T)": [-14.4, -9.8, -6.7]}}, "H2": {"fastest_at_400_°C": "H2 → 2 H", "log10 of a ceiling on the calculated channels' forward rate per second at 200, 300 and 400 °C": {"ωB97M-V": [-39.8, -31.6, -25.8], "PBE0-D3(BJ)": [-38.0, -30.1, -24.5], "r²SCAN-D4": [-39.4, -31.3, -25.6], "ωB97M(2)": [-39.8, -31.6, -25.8], "CCSD(T)": [-40.2, -31.9, -26.1]}}}}, "simulated_growth": {"about": "Simulated every 25 °C. Growth is the metal's atoms a nm² in the last cycle, and counts from 0.15. It's unlimited, as in chemical vapour deposition, if it's over 30 or if a dose of the precursor by itself still deposits over a quarter as much after 200 to 1,900 s of it, on the shared steps, which lack any traps or routes that this cycle's add. That deposit may then still be changing, by tenfold or more. What one reactant deposits otherwise is named at about that share, and etching is a net loss of the metal. Such rates assume an endless supply of gas. Self-limited growth needn't be saturated, since the cycle may clear the residues that stop a reactant by itself. A window is where growth is self-limited, the metal's share of the deposit is within 9 at.% of the film's, the precursor doesn't go on depositing with its residues, and no foreign solid is named. One is named only if it's favoured at the end of every dose (in unlimited growth, of the precursor's), among the elements and the incomplete set of compounds, nearly all binary, that were calculated. The face also has to hold over one atom a nm² of each of its foreign elements, even if only in whole ligands, so a solid may be favoured within a window too. Of several, the one that gains most for each of its atoms is named, though another may be more stable. All four functionals put every checked deposition from a halide, a carbonyl or RuO4 too far uphill, by about half of its enthalpy's mean size, so a lack of growth, or etching, may be false even where they agree.", "doubt": "At 175 °C in optB88-vdW the deposit's ratio of Si to Ni is over an eighth off 1, so some or all of it is another silicide or the metal, though it counts as NiSi. Any metal from the precursor by itself grows at this compound face's rates, though it would soon cover the face, so such growth may be false. The precursor's carbon has no sink in the model's main runs, so any that stays shuts the face, and limits the growth by assumption. A lack of deposition by the precursor alone, or a window's upper end, is therefore no sign that it's stable. In the other limit, if its carbon can also become graphite with no barrier, which may be too easy, the precursor alone first goes on depositing at 325 °C in rev-vdW-DF2. Only bare C atoms and chains become graphite, so any other fragments can jam the face, and delay that by over 100 K. Growth counts as self-limited at 625 to 650 °C in r²SCAN+rVV10, though it's unlimited at a lower temperature. Only thresholds tell the two apart, so it may still rise in step with the dose. At 275 °C in optB88-vdW the cycles don't settle, but swing, and their mean is given. Such swings need the model's uniform layer, and may not be real. In rev-vdW-DF2 at 175 to 200 and 325 to 400 °C a dose converts or removes nearly all of the main solid in the one layer within reach, so with a deeper reach it might go on.", "rev-vdW-DF2": {"°C": [100, 150, 200, 250, 300, 350, 400], "Ni in a cycle": [0.32, 1.7, 7.8, 2.8, 7.3, 32, 52], "Si in a cycle": [0.34, 2.5, 16, 5.7, 14, 64, 100], "Ni from the precursor alone, with no sink for its carbon": [0.018, 0.018, 0.013, 0, 0.075, 0.55, 3.0], "Ni from the precursor alone, if its residues can form solids, and its carbon graphite, with no barrier": [0.018, 0.018, 0.013, 0, 0.075, 0.55, 3.0], "still_changing_in_the_last_cycle": "225 to 350 °C", "C left in broken ligands by its first dose": [15, 16, 17, 17, 17, 17, 16], "at_50_°C_where_the_cycles_give_no_growth": {"left_on_each_nm2": {"H*": 3.0, "Ni(cyclo[C(CHCH3)CHCHCHCH])*": 1.7, "Si*": 1.1, "SiH*": 0.84}}}, "r²SCAN+rVV10": {"outcomes": {"50 to 100 °C": "no growth of NiSi", "125 to 150 °C": "self-limited growth, off the film's composition", "175 to 200 °C": "self-limited growth, off the film's composition, with solid SiC favoured", "225 to 275 °C": "no growth of NiSi, with solid SiC favoured", "300 to 500 °C": "self-limited growth, off the film's composition, with solid SiC favoured", "525 to 575 °C": "self-limited growth, off the film's composition, with solid SiC favoured; a dose converts or removes nearly all of the main solid within reach, so the amounts may depend on that assumed depth", "600 °C": "unlimited growth, off the film's composition, with solid C favoured; a dose converts or removes nearly all of the main solid within reach, so the amounts may depend on that assumed depth", "625 °C": "self-limited growth, off the film's composition, with solid SiC favoured; a dose converts or removes nearly all of the main solid within reach, so the amounts may depend on that assumed depth; the precursor by itself deposits more if its residues can form Ni3C (which is unstable to its elements at 300 °C, and so stands for an impure film)", "650 °C": "self-limited growth, off the film's composition; a dose converts or removes nearly all of the main solid within reach, so the amounts may depend on that assumed depth; the precursor by itself deposits more if its residues can form Ni3C (which is unstable to its elements at 300 °C, and so stands for an impure film)"}, "°C": [100, 150, 200, 250, 300, 350, 400], "Ni in a cycle": [0.03, 0.28, 0.7, 0.028, 0.55, 1.8, 6.6], "Si in a cycle": [0.073, 0.56, 1.4, 0.056, 1.1, 3.7, 13], "Ni from the precursor alone, with no sink for its carbon": [0, 0.013, 0.01, 0.0056, 0.027, 0.026, 0.13], "Ni from the precursor alone, if its residues can form solids, and its carbon graphite, with no barrier": [0, 0.013, 0.01, 0.0056, 0.027, 0.026, 0.13], "still_changing_in_the_last_cycle": "225 to 325 °C", "earlier_cycles_that_did_grow_where_the_last_doesn't,_if_ten_or_more": {"225 °C": 50, "275 °C": 12}, "C left in broken ligands by its first dose": [17, 14, 16, 17, 17, 17, 17], "at_100_°C_where_the_cycles_give_no_growth": {"left_on_each_nm2": {"H*": 3.6, "Ni(cyclo[C(CHCH3)CHCHCHCH])*": 2.2, "SiH*": 2.0, "Si*": 0.58}, "most_limiting_step": "SiH4* → SiH3* + H*, in the dose and purge of SiH4. Its barrier on the bare face is 0.15 eV. Made ten times faster both ways, it raises the growth a few cycles later from 0.03 to 0.15, the most of 11 tried that pile up no residue. Over the last 20 of 200 more cycles the mean growth is 0.13 with that haste, and 0.036 without."}}, "optB88-vdW": {"outcomes": {"50 °C": "no growth of NiSi", "75 to 175 °C": "self-limited growth", "200 °C": "self-limited growth, with solid SiC favoured", "225 to 250 °C": "self-limited growth, off the film's composition, with solid SiC favoured; a dose converts or removes nearly all of the main solid within reach, so the amounts may depend on that assumed depth", "275 to 575 °C": "unlimited growth, off the film's composition, with solid C favoured; a dose converts or removes nearly all of the main solid within reach, so the amounts may depend on that assumed depth", "600 to 650 °C": "unlimited growth, off the film's composition, with solid C favoured"}, "°C": [100, 150, 200, 250, 300, 350, 400], "Ni in a cycle": [0.34, 1.5, 7.2, 23, 46, 59, 72], "Si in a cycle": [0.34, 1.6, 9.2, 40, 92, 120, 140], "Ni from the precursor alone, with no sink for its carbon": [0.023, 0.0077, 0, 0.028, 0.24, 1.7, 8.6], "Ni from the precursor alone, if its residues can form solids, and its carbon graphite, with no barrier": [0.023, 0.0077, 0, 0.028, 0.24, 1.7, 8.6], "where_the_layer_swings_from_cycle_to_cycle_so_that_the_last_ones'_mean_is_given": "275 °C", "C left in broken ligands by its first dose": [16, 14, 17, 17, 17, 17, 16], "at_50_°C_where_the_cycles_give_no_growth": {"left_on_each_nm2": {"H*": 3.5, "Ni(cyclo[C(CHCH3)CHCHCHCH])*": 1.8, "SiH*": 1.5, "Si*": 0.57}, "most_limiting_step": "SiH4* → SiH3* + H*, in the dose and purge of SiH4. Its barrier on the bare face is 0.25 eV. Made ten times faster both ways, it raises the growth a few cycles later from 0.029 to 0.056, the most of 11 tried that pile up no residue. Over the last 20 of 200 more cycles the mean growth is 0.048 with that haste, and 0.029 without."}}, "RPBE": {"outcomes": {"50 to 650 °C": "no growth of NiSi"}, "°C": [100, 150, 200, 250, 300, 350, 400], "Ni in a cycle": [0, 0, 0.0095, 0, 0, 0, 0], "Si in a cycle": [0, 0.0062, 0.012, 0.012, 0.044, 0, 0], "Ni from the precursor alone, with no sink for its carbon": [0, 0, 0, 0, 0, 0, 0], "Ni from the precursor alone, if its residues can form solids, and its carbon graphite, with no barrier": [0, 0, 0, 0, 0, 0, 0], "still_changing_in_the_last_cycle": "200 to 225 and 325 °C", "C left in broken ligands by its first dose": [0, 0, 0, 0, 0, 0, 0], "at_400_°C_where_the_cycles_give_no_growth": {"left_on_each_nm2": {"Si*": 13}, "most_limiting_step": "Ni(EtCp)2* → Ni(cyclo[C(CHCH3)CHCHCHCH])(EtCp)* + H*, in the dose and purge of Ni(EtCp)2. Its barrier on the bare face is 0.81 eV. Made ten times faster both ways, it raises the growth a few cycles later from 0.0015 to 0.015, the most of 10 tried that pile up no residue. Over the last 20 of 200 more cycles the mean growth is 0.015 with that haste, and 0.0015 without."}}, "rev-vdW-DF2, if every adsorbate crowds every other": {"50 to 150 °C": "no growth of NiSi", "175 °C": "self-limited growth, off the film's composition", "200 °C": "self-limited growth", "225 °C": "self-limited growth, with solid SiC favoured", "250 to 375 °C": "self-limited growth; a dose converts or removes nearly all of the main solid within reach, so the amounts may depend on that assumed depth", "400 to 650 °C": "no growth of NiSi"}}, "one_simulated_cycle": {"about": "Cycle 100 of rev-vdW-DF2's simulation at 100 °C, on each nm². Only the largest amounts are given.", "doses": [{"dose": "Ni(EtCp)2", "gases_given_off_less_taken_up": {"Ni(EtCp)2(g)": -0.32, "EtCpH(g)": 0.23, "cyclo[C(CHCH3)CHCHCHCH](g)": 0.19, "H2(g)": 0.12}, "left_after_its_purge": {"H*": 2.6, "Si*": 2.4, "(EtCp)*": 2.2, "cyclo[C(CH2CH3)(Si)CHCHCHCH]*": 0.24, "Ni(cyclo[C(CHCH3)CHCHCHCH])*": 0.18, "cyclo[C(CHCH3)CHCHCHCH]*": 0.12}, "change_in_solids": {"NiSi(s)": 0.32, "NiSi2(s)": -0.16}}, {"dose": "SiH4", "gases_given_off_less_taken_up": {"H2(g)": 0.54, "SiH4(g)": -0.34, "EtCpH(g)": 0.17, "cyclo[C(CHCH3)CHCHCHCH](g)": 0.057}, "left_after_its_purge": {"H*": 2.7, "Si*": 2.6, "(EtCp)*": 2.3, "cyclo[C(CHCH3)CHCHCHCH]*": 0.14, "cyclo[C(CH2CH3)CH2CH2CHCH]*": 0.096}, "change_in_solids": {"NiSi2(s)": 0.2, "NiSi(s)": -0.067}}, {"dose": "H2", "gases_given_off_less_taken_up": {"H2(g)": -0.071}, "left_after_its_purge": {"H*": 2.7, "Si*": 2.6, "(EtCp)*": 2.4, "cyclo[C(CH2CH3)CH2CH2CHCH]*": 0.097, "cyclo[C(CHCH3)CHCHCHCH]*": 0.062}, "change_in_solids": {"NiSi(s)": 0.053, "NiSi2(s)": -0.027}}]}, "simulated_window_up_to_400_°C": {"rev-vdW-DF2": "75 to 100 °C", "r²SCAN+rVV10": "none", "optB88-vdW": "75 to 175 °C", "RPBE": "none", "agreement": "The functionals disagree on whether there is one.", "rev-vdW-DF2, if every adsorbate crowds every other": "200 and 250 to 375 °C", "what the precursor's own deposition leaves of each window if its carbon can also become graphite with no barrier": {"rev-vdW-DF2": "75 to 100 °C", "optB88-vdW": "75 to 175 °C"}, "self-limited growth, without the window's other conditions": {"rev-vdW-DF2": "75 to 325 °C", "r²SCAN+rVV10": "125 to 200 and 300 to 400 °C", "optB88-vdW": "75 to 250 °C", "RPBE": "none"}}}